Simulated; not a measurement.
{"formula": "WTe2", "space_group": "P6_3/mmc", "property": "point defect", "of": {"defect": "F on Te's site"}, "method": {"name": "DD-RSH-CAM supercell at one k-point, with the atoms held where r²SCAN+rVV10 left them after a search in PBEsol, and corrected for its size", "program": "VASP 6.6.1, with our DFT code for the band gap and the permittivities, our DFT code for the step to the valence-band top, and pydefect 0.10.1 for the correction", "known_error": "Seventeen donors' levels were 0.19 eV from measured ones on average, but the six deeper than 0.1 eV were 0.4 off and the worst 1.7. Any check of this hybrid's levels against measurement, here or in the notes, used r²SCAN's step from the supercell's highest filled level to the valence-band top. None was repeated with the hybrid's own step, which is used here. That step is calculated in our DFT code, and is taken to be the same in VASP."}, "notes": ["Charges from +1 to −3 were calculated, in a supercell of 54 atoms whose images lie 10.6 Å apart. There, at one mean-value k-point, away from Γ, VASP relaxed 18 defect structures with PBEsol, and then, with r²SCAN+rVV10, the best at each charge that the defect held. A relaxation stops, often at its first step in the second functional, once it is predicted to gain under 4 meV more in the first or 8 meV in the second, and that gain is counted. One that runs out of steps may have up to 50 meV left. The size correction (after Kumagai and Oba) uses a static permittivity of 8.3 to 18.5 by axis.", "Only the nearest neighbours are listed, so longer bonds may be left out.", "The remaining notes are on the crystal's structure and ground state.", "A real form can lie above another if it is made at high pressure or temperature. DFT can also misrank two forms, as r²SCAN puts rutile above anatase, and hcp Co above bcc.", "Without spin–orbit coupling, a narrow gap in r²SCAN+rVV10 of a compound of Sb, Te, Hg or Tl can be too wide as well as too narrow.", "With spin–orbit coupling a gap in r²SCAN+rVV10 is usually too narrow, so it needn't be nearer the real one than the gap without."], "caution": "Some of these results are doubtful; see the notes after them.", "structure": {"cell": {"a": 3.539, "c": 14.212}, "sites": [["W", "2c", "1/3", "2/3", 0.25], ["Te", "4f", "1/3", "2/3", 0.6234]], "relaxed_in": "r²SCAN+rVV10", "starting_structure": "a calculated one from the Materials Project"}, "values": {"host_band_gap_eV": 1.2, "stable_charges": [1, 0, -1], "transition_levels": [{"charges": "+1/0", "above_valence_band_eV": 0.45, "below_conduction_band_eV": 0.75}, {"charges": "0/-1", "above_valence_band_eV": 1.19, "below_conduction_band_eV": 0.01}]}, "ground_state": {"method": "r²SCAN+rVV10", "program": "our DFT code", "energy_above_hull_meV_per_atom": 30, "magnetic_order": "none"}, "notes_on_the_results": {"notes": ["VASP then ran DD-RSH-CAM on five of the defect's structures and on the perfect cell, with the atoms held. Those are the states that were stable in r²SCAN or might become so, and the hybrid hasn't tested any other charge. The valence-band top is the perfect cell's highest level, moved by DD-RSH-CAM's own step from its k-point to the true top, and the gap of 1.2 eV is DD-RSH-CAM's by our DFT code. These values leave out spin–orbit coupling, which narrows the ground state's gap by 0.19 eV. The step from the perfect cell's highest filled level to the valence-band top is 0.22 eV, by two DD-RSH-CAM runs in our DFT code on r²SCAN+rVV10's structures: the perfect supercell at its one k-point, and the crystal's own cell on a k-mesh. Having only one k-point shifts that level, usually downwards through the exact exchange, and counting the step from it cancels that error. DD-RSH-CAM's share of exact exchange falls from 100% at short range to 7% at long range, which is the inverse of the crystal's electronic permittivity, and is half way between at 0.4 Å. Where a band edge is made of d levels whose shell isn't full, DD-RSH-CAM's gap can be far too wide: by 1 to 3 eV in the monoxides from MnO to NiO (Liu et al., 2020, J. Phys.: Condens. Matter 32, 015502). In our tests it is 0.7 eV too wide in TiO₂, whose shell is empty, and in LiCoO₂, whose cobalt has no moment, it is 6.5 eV where HSE06 gives 4.2.", "As the Fermi level rises through the gap, the defect's charge goes from +1 to 0, then −1. (+1/0) lies 0.45 eV above the valence-band top and 0.75 eV below the conduction-band bottom. (0/−1) lies 1.19 eV above the valence-band top and 0.01 eV below the conduction-band bottom.", "Counting from the valence-band top, the study from r²SCAN+rVV10's energies, in HSE06's gap of 1.2 eV, has (+1/0) at 0.71 eV; (0/−1) unsettled at 1.03 eV. That puts (+1/0) 0.53 eV below HSE06's conduction-band bottom. That study's energy at a charge of 0 isn't plain r²SCAN's, whose self-interaction tends to spread a carrier. The trapped electron's energy is taken from its orbital, as calculated in the same structure without that carrier.", "At a charge of +1, it has 3 W at 2.26 Å, where Te had 3 W at 2.72 Å, and lies 0.7 Å off the site. At a charge of 0, with one unpaired electron and 75% of the atoms' spin on one W, it has 3 W at 2.17 to 2.91 Å, where Te had 3 W at 2.72 Å, and lies 0.7 Å off the site. At a charge of −1, it has 2 W at 2.20 Å, where Te had 3 W at 2.72 Å (of which 1 W is now 3.04 Å away), and lies 0.5 Å off the site.", "With self-interaction taken out, the study in r²SCAN traps an electron 0.53 eV from the conduction-band bottom, at a charge of 0. Methods can differ by half an eV or more on such a carrier, even on one structure.", "The level (0/−1) lies so near the conduction-band bottom that the charge −1 may not be stable.", "The remaining notes are on the crystal's structure and ground state.", "The crystal lies 30 meV per atom above another structure of this formula, one from the Materials Project in space group Pmn2_1."]}, "run_times": {"this_property": ["Our DFT code, r²SCAN DFPT permittivity and Born charges with their ground state (6 atoms, 243 k-points, further k-points of its own for the field's response): 17 s on 16 vCPUs (AMD EPYC).", "Our DFT code, RPA@r²SCAN dielectric matrix at one q-point with its ground state (6 atoms, 9 k-points, 643 empty bands, 150 eV screening cutoff): 9 s on 16 vCPUs (AMD EPYC).", "Our DFT code, DD-RSH-CAM single point (6 atoms, 128 k-points): 32 s on 16 vCPUs (AMD EPYC).", "Our DFT code, DD-RSH-CAM's screened stand-in single point with band energies (6 atoms, 128 k-points, bands at 2 k-points): 47 s on 16 vCPUs (AMD EPYC).", "Our DFT code, r²SCAN single point, 2 runs (6 atoms): 4 s (98 k-points) and 4 s (363 k-points) on 4 vCPUs (AMD EPYC 9R45).", "Our DFT code, r²SCAN single point with band energies, 4 runs (6 atoms): from 4 s (98 k-points, bands at 24 k-points) to 9 s (128 k-points, bands at 4 k-points) on 4 vCPUs, summing to 25 s.", "Our DFT code, HSE06 single point with band energies (6 atoms, 128 k-points, bands at 2 k-points): 77 s on 16 vCPUs (Intel Xeon).", "Our DFT code, r²SCAN DFPT Γ-point phonons, permittivity and Born charges with their ground state (6 atoms, 243 k-points, further k-points of its own for the field's response): 71 s on 4 vCPUs (AMD EPYC 9R45).", "pydefect, finite-size charge corrections, 25 runs: 2 to 4 s each on 4 vCPUs (Intel Xeon), summing to 65 s.", "Our DFT code, DD-RSH-CAM single point of the perfect supercell for the step to the valence-band top (54 atoms, 1 k-point): 73 s on 16 vCPUs (Intel Xeon).", "Our DFT code, DD-RSH-CAM single point with band edges for the step to the valence-band top (6 atoms, 128 k-points): 9 s on 16 vCPUs (Intel Xeon).", "Its runs, timed or not, include those on the perfect crystal, and the semilocal search for the defect's structures."]}}